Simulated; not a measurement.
{"formula": "PbReO4Cl", "space_group": "Pmn2_1", "property": "lattice thermal conductivity", "of": {"temperature_K": 600}, "method": {"name": "the phonons' Boltzmann equation with three-phonon, four-phonon and isotope scattering, and wave-like tunnelling between branches, on forces from r²SCAN", "program": "The DFT code, phono3py 4.13 and FourPhonon 1.3, with our own scripts for the force constants", "known_error": "In our tests near 300 K, some in PBEsol, crystals that were too anharmonic for this method or had imaginary modes came out at 0.3 to 4 times the measured value."}, "notes": ["Wavevectors q are in the reciprocal axes of the conventional cell.", "The vibrations are calculated without spin–orbit coupling, which can shift them with such heavy atoms.", "The remaining notes are on the crystal's structure and ground state.", "The gap in r²SCAN is typically 20 to 30% too narrow, by our tests.", "With spin–orbit coupling a gap in r²SCAN is usually too narrow, so it needn't be nearer the real one than the gap without."], "caution": "Some of these results are doubtful; see the notes after them.", "structure": {"cell": {"a": 5.718, "b": 9.446, "c": 4.516}, "sites": [["Pb", "2a", 0, 0.1774, 0], ["Re", "2a", 0, 0.6301, 0.0079], ["O", "2a", 0, 0.4559, 0.8926], ["O", "2a", 0, 0.6291, 0.3868], ["O", "4b", 0.2483, 0.2807, 0.3981], ["Cl", "2a", 0, 0.9632, 0.4337]], "relaxed_in": "r²SCAN", "starting_structure": "a measured one from the Crystallography Open Database"}, "values": {"conductivity_W_per_m_K": null}, "ground_state": {"method": "r²SCAN", "program": "dft", "energy_above_hull_meV_per_atom": 0, "magnetic_order": "none"}, "notes_on_the_results": {"notes": ["The conductivity isn't settled, since at 600 K the calculated widths of its phonons are on average 29.4% of their frequencies, counting none as over 100%, and we trust this perturbation theory only up to 8%. Without four-phonon scattering, whose calculated rates are unsure once they are so high, the mean width would be 12.5%. The fitted force constants give no imaginary phonon.", "The solution itself came to 0.58 W/(m K), as a mean over directions. That and the figures below may be far off, and count as no values. In our tests, crystals that were too anharmonic mostly came out at 0.4 to 0.9 times their measured conductivities, but CuI at 4 times. The force constants were fitted to the forces in 100 randomly displaced supercells, with Born charges found by perturbation theory with r²SCAN.", "By direction, the solution came to 0.58 W/(m K) along a, 0.51 along b and 0.65 along c.", "The heat capacity is 2.19 MJ/(m³ K). In displacements as large as classical thermal motion's, the cubic forces are 20% of the harmonic ones. The strongest bonds set that figure, which says little of a loosely held atom. Over all the modes, most of which carry little heat, the phonons' widths are on average 29.4% of their frequencies, and would be 12.5% without four-phonon scattering. Four-phonon collisions make 45% of the scattering of those that carry the heat.", "Half of the heat is carried by phonons below 42 cm⁻¹, and nine tenths below 359, in a spectrum that reaches 1018 and whose widest gap runs from 373 to 864. Half is carried by free paths of over 0.50 nm, in modes that hold 3.2% of the heat capacity. Half is carried by phonons that are faster than 1.4 km/s, and half by those that live longer than 0.52 ps. These medians follow whichever modes still carry the heat, so more scattering can raise them.", "By frequency, in steps of 100 cm⁻¹ from zero, the shares of the heat are 63, 15, 0, 16, 0, 0, 0, 0 and 3%, with 4% above 900. By branch, counted from the lowest at each wavevector, the first 6 carry 13, 17, 18, 4, 3 and 1%, and the other 36 together 44%.", "These are the 8 modes with the largest shares of the heat on this mesh of 585 wavevectors, each with its number of equivalent wavevectors, its frequency, speed and lifetime, and their joint share: branch 3 at q = (0, 0, 1/13), ×2, 17 cm⁻¹, 2.9 km/s, 9.8 ps, 5.0%; branch 3 at q = (1/9, 0, 0), ×2, 19 cm⁻¹, 2.8 km/s, 4.0 ps, 2.3%; branch 3 at q = (0, 1/5, 0), ×2, 23 cm⁻¹, 3.1 km/s, 2.4 ps, 1.9%; branch 3 at q = (1/9, 0, 1/13), ×4, 23 cm⁻¹, 2.5 km/s, 2.0 ps, 1.6%; branch 2 at q = (1/9, 1/5, 0), ×4, 17 cm⁻¹, 1.7 km/s, 3.9 ps, 1.5%; branch 2 at q = (0, 1/5, 1/13), ×4, 14 cm⁻¹, 1.5 km/s, 4.7 ps, 1.4%; branch 1 at q = (1/9, 1/5, 1/13), ×8, 16 cm⁻¹, 1.5 km/s, 2.7 ps, 1.4%; branch 2 at q = (1/9, 1/5, 1/13), ×8, 19 cm⁻¹, 1.6 km/s, 2.4 ps, 1.3%. The modes nearest Γ also stand for the longer waves that the mesh misses, so their shares, and those of the lowest frequencies, depend on the mesh. The four-phonon rates are sampled at random, so the lifetime and share of a mode that is scattered mostly that way can be far off.", "It would be 28% higher without four-phonon scattering, the same with one isotope of each element, and the same by relaxation times. Tunnelling between modes gives 75% of it, or 0.44 W/(m K), which is left out of the shares of the heat above. Our own correction for the longest sound waves, which phono3py's mesh samples poorly, gives 3% of the conductivity. In grains of 100 nm, whose walls scatter every phonon, it is 0.58 W/(m K), or 100% as much. That includes 0.44 W/(m K) of tunnelling, which was calculated again with the walls' scattering added to the modes' widths. Of the heat in those grains, tunnelling aside, half is carried below 44 cm⁻¹ and nine tenths below 360, and the lowest three branches carry 46%. With tunnelling, the conductivity within such a grain is 0.58 W/(m K) along a, 0.51 along b and 0.64 along c. Tunnelling isn't calculated again for the mean values without four-phonon scattering and with one isotope of each element, but is held at 0.44 W/(m K).", "By the fitted force constants, the lowest optical mode at Γ is 33 cm⁻¹, moving the atoms mostly along a, with 86% of its kinetic energy on Pb; and the lowest mode of the waves that double the cell, at q = (0, 1/2, 0), is 16 cm⁻¹, moving the atoms mostly along a, with 52% of its kinetic energy on Pb, 36% on Re and 12% on O. Under 40 cm⁻¹ the fit can be off by tens of cm⁻¹, and can hide a weak instability. A mode can be low because its atoms are heavy, so these shares needn't show which atom is held most loosely.", "At 600 K its phonons are strongly damped. Heat then also shifts their frequencies, which is left out, and can change the value by a third or more. The widths and the four-phonon share may be too high, and the conductivity too low, since the crystal has stiff bonds, with phonons up to 1018 cm⁻¹, and where such bonds swing, as in a molecular ion, this method can overstate four-phonon scattering.", "A separate calculation of its harmonic spectrum, by frozen waves, found no imaginary mode at its own wavevectors."]}, "run_times": {"this_property": ["Drawing of randomly displaced supercells: 2 s on 4 vCPUs (AMD EPYC).", "r²SCAN single point, 32 runs: from 21 s (42 atoms, 6 k-points) to 32 s (42 atoms, 2×2×2 k-mesh) on 4 vCPUs (AMD EPYC), summing to 14 min.", "r²SCAN single point, 72 runs: from 9 s (56 atoms, 6 k-points) to 27 s (70 atoms, 6 k-points) on 16 vCPUs, summing to 16 min.", "r²SCAN DFPT permittivity and Born charges with their ground state (14 atoms, 40 k-points, further k-points of its own for the field's response): 14 s on 16 vCPUs (AMD EPYC).", "phono3py and FourPhonon, phonon Boltzmann transport with three-phonon scattering and randomly sampled four-phonon processes, after a fit of force constants to given forces (14 atoms, 585 three-phonon q-points): 5.0 min on 16 vCPUs (Intel Xeon).", "Together these used 6.5 vCPU-hours."]}}